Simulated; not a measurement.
{"formula": "Nb4V2Si5", "space_group": "Ibam", "property": "phonon spectrum", "method": {"name": "harmonic phonons by finite displacements in r²SCAN", "program": "The DFT code for the forces and phonopy 4.13 for the interpolation, with our own scripts for the force constants and sums", "known_error": "In our tests on crystals that r²SCAN makes metals without moments, the entropy at 298 K was typically 2% from the measured one and at worst 13% too low (13 crystals), the highest optical frequency at Γ, without any longitudinal shift, typically 4% and at worst 14% (14), and the zone's boundary wasn't tested."}, "notes": ["The force constants are from frozen waves at 12 distinct wavevectors, on a superlattice that is at least 18 Å across.", "The k-mesh stands for a supercell 37 Å across, and not the 48 or more that we aim at in a metal, to keep within our limits on one calculation's memory and time.", "The electrons are smeared by 0.15 eV, which weakens any anomaly that comes from the Fermi surface.", "The sums over the modes are given whether or not the crystal survives to each temperature, and leave out anharmonicity, thermal expansion and the electrons' part.", "The k-points can move a metal's low modes far: in our tests a denser mesh raised one by half in one metal, and made a large imaginary one real in another.", "An instability that the Fermi surface causes between the calculated wavevectors could be missed, as could a weak one to a uniform strain.", "The Debye temperature is that of a Debye spectrum with the same mean frequency, and can lie far from the usual one, which rests on the sound waves.", "The dispersion's lines are in the reciprocal axes of the conventional cell, and run from Γ up to the wave that doubles the primitive cell.", "Wavevectors q are in the reciprocal axes of the conventional cell. After ≡ comes the shortest equivalent one."], "values": {"has_imaginary_modes": false, "highest_frequency_cm-1": 461, "optical_frequencies_at_gamma_cm-1": [131, 132, 134, 144, 145, 147, 147, 153, 158, 160, 162, 163, 164, 164, 165, 168, 172, 179, 181, 185, 204, 204, 213, 214, 216, 221, 226, 233, 241, 249, 257, 259, 260, 262, 265, 273, 284, 288, 295, 302, 321, 325, 326, 330, 331, 336, 341, 343, 345, 348, 368, 379, 408, 410, 411, 414, 414, 437, 437, 449, 449, 458, 461], "frequencies_at_zone_boundary_cm-1": {"q = (0, 0, 1) ≡ (0, 1, 0)": [77, 80, 86, 96, 122, 130, 130, 137, 148, 150, 154, 160, 160, 161, 163, 166, 172, 172, 182, 183, 185, 189, 201, 202, 202, 211, 217, 217, 221, 222, 222, 225, 227, 249, 253, 256, 257, 261, 279, 288, 292, 294, 302, 311, 320, 325, 327, 334, 334, 336, 338, 341, 351, 368, 382, 412, 421, 423, 423, 426, 433, 436, 441, 448, 452, 457], "q = (1/2, 1/2, 0)": [93, 97, 101, 102, 122, 127, 136, 137, 139, 147, 151, 152, 158, 160, 163, 166, 169, 171, 174, 180, 185, 187, 188, 202, 203, 211, 212, 214, 220, 221, 226, 234, 239, 251, 253, 255, 264, 271, 275, 279, 292, 302, 303, 305, 315, 322, 329, 332, 336, 339, 339, 344, 351, 367, 370, 411, 412, 414, 424, 425, 434, 441, 444, 446, 455, 461], "q = (0, 1/2, 1/2)": [125, 125, 134, 134, 142, 142, 146, 146, 157, 157, 163, 163, 170, 170, 173, 173, 177, 177, 177, 177, 185, 185, 192, 192, 205, 205, 217, 217, 222, 222, 229, 229, 246, 246, 259, 259, 276, 276, 298, 298, 299, 299, 307, 307, 314, 314, 334, 334, 339, 339, 344, 344, 366, 366, 384, 384, 422, 422, 424, 424, 426, 426, 452, 452, 454, 454], "q = (1/2, 0, 1/2)": [129, 129, 138, 138, 142, 142, 144, 144, 154, 154, 160, 160, 164, 164, 173, 173, 179, 179, 181, 181, 188, 188, 196, 196, 207, 207, 217, 217, 219, 219, 230, 230, 248, 248, 254, 254, 283, 283, 295, 295, 301, 301, 305, 305, 316, 316, 334, 334, 339, 339, 345, 345, 366, 366, 377, 377, 419, 419, 426, 426, 430, 430, 452, 452, 455, 455]}, "dispersion_cm-1": {"(ζ, 0, 0)": {"ζ = 0": [0, 0, 0, 131, 132, 134, 144, 145, 147, 147, 153, 158, 160, 162, 163, 164, 164, 165, 168, 172, 179, 181, 185, 204, 204, 213, 214, 216, 221, 226, 233, 241, 249, 257, 259, 260, 262, 265, 273, 284, 288, 295, 302, 321, 325, 326, 330, 331, 336, 341, 343, 345, 348, 368, 379, 408, 410, 411, 414, 414, 437, 437, 449, 449, 458, 461], "ζ = 1/2": [89, 92, 113, 116, 117, 118, 133, 133, 146, 149, 151, 153, 157, 158, 163, 165, 168, 169, 172, 175, 185, 188, 199, 201, 204, 208, 214, 214, 216, 223, 226, 237, 244, 250, 251, 254, 264, 272, 273, 278, 292, 302, 304, 304, 318, 318, 331, 334, 336, 337, 338, 345, 351, 367, 369, 414, 415, 417, 417, 419, 434, 441, 445, 447, 455, 461], "ζ = 1": [77, 80, 86, 96, 122, 130, 130, 137, 148, 150, 154, 160, 160, 161, 163, 166, 172, 172, 182, 183, 185, 189, 201, 202, 202, 211, 217, 217, 221, 222, 222, 225, 227, 249, 253, 256, 257, 261, 279, 288, 292, 294, 302, 311, 320, 325, 327, 334, 334, 336, 338, 341, 351, 368, 382, 412, 421, 423, 423, 426, 433, 436, 441, 448, 452, 457]}, "(0, ζ, 0)": {"ζ = 0": [0, 0, 0, 131, 132, 134, 144, 145, 147, 147, 153, 158, 160, 162, 163, 164, 164, 165, 168, 172, 179, 181, 185, 204, 204, 213, 214, 216, 221, 226, 233, 241, 249, 257, 259, 260, 262, 265, 273, 284, 288, 295, 302, 321, 325, 326, 330, 331, 336, 341, 343, 345, 348, 368, 379, 408, 410, 411, 414, 414, 437, 437, 449, 449, 458, 461], "ζ = 1/2": [42, 45, 79, 116, 119, 128, 136, 140, 148, 152, 154, 157, 160, 161, 164, 165, 168, 173, 173, 180, 181, 185, 191, 201, 206, 214, 216, 218, 219, 220, 230, 234, 240, 254, 256, 256, 259, 265, 274, 286, 290, 295, 302, 316, 320, 327, 328, 333, 335, 338, 341, 341, 350, 368, 381, 412, 415, 416, 418, 419, 436, 437, 445, 449, 455, 459], "ζ = 1": [77, 80, 86, 96, 122, 130, 130, 137, 148, 150, 154, 160, 160, 161, 163, 166, 172, 172, 182, 183, 185, 189, 201, 202, 202, 211, 217, 217, 221, 222, 222, 225, 227, 249, 253, 256, 257, 261, 279, 288, 292, 294, 302, 311, 320, 325, 327, 334, 334, 336, 338, 341, 351, 368, 382, 412, 421, 423, 423, 426, 433, 436, 441, 448, 452, 457]}, "(0, 0, ζ)": {"ζ = 0": [0, 0, 0, 131, 132, 134, 144, 145, 147, 147, 153, 158, 160, 162, 163, 164, 164, 165, 168, 172, 179, 181, 185, 204, 204, 213, 214, 216, 221, 226, 233, 241, 249, 257, 259, 260, 262, 265, 273, 284, 288, 295, 302, 321, 325, 326, 330, 331, 336, 341, 343, 345, 348, 368, 379, 408, 410, 411, 414, 414, 437, 437, 449, 449, 458, 461], "ζ = 1/2": [118, 131, 135, 136, 139, 140, 146, 147, 156, 159, 162, 164, 168, 171, 173, 173, 173, 177, 180, 180, 186, 189, 190, 191, 198, 211, 213, 220, 220, 224, 227, 231, 243, 248, 259, 260, 270, 287, 290, 298, 299, 302, 305, 310, 313, 314, 334, 334, 337, 341, 343, 344, 366, 366, 383, 385, 422, 422, 424, 425, 425, 428, 453, 453, 453, 454], "ζ = 1": [77, 80, 86, 96, 122, 130, 130, 137, 148, 150, 154, 160, 160, 161, 163, 166, 172, 172, 182, 183, 185, 189, 201, 202, 202, 211, 217, 217, 221, 222, 222, 225, 227, 249, 253, 256, 257, 261, 279, 288, 292, 294, 302, 311, 320, 325, 327, 334, 334, 336, 338, 341, 351, 368, 382, 412, 421, 423, 423, 426, 433, 436, 441, 448, 452, 457]}}, "density_of_states": {"bin_width_cm-1": 25, "percent_of_modes": [0, 0, 0, 1, 3, 9, 13, 9, 10, 6, 6, 6, 7, 10, 3, 1, 7, 5, 4]}, "mean_frequency_cm-1": 263, "mean_frequency_by_element_cm-1": {"Nb": 186, "V": 258, "Si": 326}, "debye_temperature_of_the_mean_frequency_K": 504, "widest_gap_cm-1": 0, "zero_point_energy_meV_per_atom": 48.9, "vibrational_free_energy_meV_per_atom": {"50 K": 49, "100 K": 47, "200 K": 37, "298 K": 18, "600 K": -82, "1000 K": -271}, "vibrational_entropy_J_per_K_mol_atoms": {"50 K": 0.8, "100 K": 4.9, "200 K": 14.9, "298 K": 22.9, "600 K": 39.0, "1000 K": 51.5}, "isochoric_heat_capacity_J_per_K_mol_atoms": {"50 K": 2.6, "100 K": 9.9, "200 K": 18.4, "298 K": 21.6, "600 K": 24.0, "1000 K": 24.6}, "isochoric_specific_heat_at_298_K_J_per_g_K": 0.386, "mean_on_site_force_constant_N_per_m": {"Nb": 218, "V": 217, "Si": 190}, "rms_displacement_along_one_axis_at_298_K_Å": {"Nb": 0.057, "V": 0.058, "Si": 0.065}, "rms_displacement_along_one_axis_at_0_K_Å": {"Nb": 0.033, "V": 0.038, "Si": 0.046}, "rms_displacement_by_axis_at_298_K_Å": {"Nb": {"a": 0.056, "b": 0.059, "c": 0.058}, "V": {"a": 0.063, "b": 0.055, "c": 0.054}, "Si": {"a": 0.061, "b": 0.061, "c": 0.072}}}, "structure": {"cell": {"a": 7.859, "b": 16.395, "c": 4.986}, "sites": [["Nb", "8j", 0.1143, 0.1436, 0], ["Nb", "8j", 0.2453, 0.4359, 0], ["V", "8g", 0, 0.3088, 0.25], ["Si", "4a", 0, 0, 0.25], ["Si", "8j", 0.0831, 0.5671, 0], ["Si", "8j", 0.2055, 0.7826, 0]], "relaxed_in": "r²SCAN", "starting_structure": "a calculated one from the Materials Project"}, "ground_state": {"method": "r²SCAN", "program": "dft", "energy_above_hull_meV_per_atom": 0, "magnetic_order": "none"}, "notes_on_the_results": {"notes": ["The zone's boundary is listed only where a wave doubles the cell. The softest mode there has 78% of its kinetic energy on Nb and 22% on Si, and moves the atoms mostly along a.", "The spectrum has no gap wider than 6 cm⁻¹."]}, "run_times": {"this_property": ["r²SCAN single point (22 atoms, 128 k-points): 48 s on 4 vCPUs (Intel Xeon).", "r²SCAN single point, 195 runs: from 18 s (22 atoms, 128 k-points) to 4.5 min (88 atoms, 32 k-points) on 16 vCPUs, summing to 7.0 h.", "phonopy, phonon spectrum and thermal properties from given force constants (22 atoms): 4 s on 4 vCPUs (AMD EPYC).", "phonopy, phonon density of states from given force constants (22 atoms): 3 s on 4 vCPUs (AMD EPYC).", "phonopy, phonon dispersion from given force constants (22 atoms): 1 s on 4 vCPUs (AMD EPYC).", "Together these used 111 vCPU-hours."]}}